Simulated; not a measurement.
{"formula": "Na2VOF4", "space_group": "C2/c", "property": "magnetic ground state among collinear orders", "method": {"name": "r²SCAN+U (U = 1 eV on V)", "program": "dft", "known_error": "On oxides and halides with a U in our tests, it told rightly whether a magnet has a net moment or is an antiferromagnet in 158 of 184, missed measured ordered moments by 0.3 μB on average, and gave an order to 10 of 11 that really have none. Its competing phases and elements may have used one too. Put on one zero, their energies agreed within 0.13 meV per atom in nine of ten, but about one magnetic run in fifty ended in another state."}, "notes": ["The moments are spins alone, and a site's is that within a sphere whose radius is about 0.4 of its atom's shortest bond.", "In our tests on five chlorides and bromides, the gap in r²SCAN with a U was up to 1.5 eV too narrow. We have tested no fluoride, whose gap may be several eV too narrow.", "A U can give moments to a compound with one d electron that really has none, as it does the metal SrVO₃, and VO₂, whose ions really pair."], "caution": "Some of these results are doubtful; see the notes after them.", "structure": {"cell": {"a": 12.628, "b": 10.198, "c": 6.722, "beta": 107.11}, "sites": [["Na", "8f", 0.1019, 0.1062, 0.1241], ["Na", "8f", 0.1667, 0.4039, 0.0312], ["V", "8f", 0.1347, 0.2626, 0.5818], ["O", "8f", 0.0133, 0.3263, 0.5116], ["F", "8f", 0.0932, 0.0909, 0.4611], ["F", "8f", 0.1544, 0.1877, 0.8494], ["F", "8f", 0.1885, 0.3027, 0.3437], ["F", "8f", 0.2121, 0.4151, 0.7271]], "relaxed_in": "r²SCAN+U (U = 1 eV on V)", "starting_structure": "a calculated one from the Materials Project"}, "values": {"magnetic_order": "ferromagnetic", "kind_of_order_is_decided_in_this_method": false, "net_moment_μB_per_formula_unit": 1.0, "magnetisation_T": 0.11, "site_moments_μB": {"V": 0.73, "O": -0.12}, "list_of_orders": [{"order": "spins opposed in none of the V–V pairs at 3.41 Å, all at 4.61 Å, all at 4.75 Å and all at 5.83 Å", "energy_meV_per_magnetic_atom": 0.0}, {"order": "spins opposed in none of the V–V pairs at 3.41 Å, all at 4.61 Å, all at 4.75 Å and none at 5.83 Å", "energy_meV_per_magnetic_atom": 0.0}, {"order": "spins opposed in none of the V–V pairs at 3.41 Å, all at 4.61 Å, none at 4.75 Å and half at 5.83 Å", "energy_meV_per_magnetic_atom": 0.0}, {"order": "parallel spins", "energy_meV_per_magnetic_atom": 0}, {"order": "spins opposed in all of the V–V pairs at 3.41 Å, all at 4.61 Å, all at 4.75 Å and all at 5.83 Å", "energy_meV_per_magnetic_atom": 0.3}]}, "ground_state": {"method": "r²SCAN+U", "program": "dft", "energy_above_hull_meV_per_atom": 0}, "notes_on_the_results": {"notes": ["By their coarse meshes of k-points, the list's energies can be several meV off.", "The lowest orders that were compared lie within 1 meV per magnetic atom of each other, so in this method the crystal would order only below about 10 K, if at all, unless other pairs of spins couple more strongly.", "The magnetic order is undecided, since the lowest states are too close to rank with confidence. One of them has opposed spins and no net moment, and the values are for another.", "This is the lowest state found from 14 collinear starts. The list's distances and energies, per V, are from rougher runs with fewer k-points, on the structure relaxed from parallel spins. The gap depends on the order: in r²SCAN+U and on the same k-points, another state, with opposed spins and no net moment, has a gap that is 0.08 eV wider. The list leaves out further states, from 0.0 up.", "The electrons with a U may settle in several states, and this is the lowest that a search found in this cell."]}}